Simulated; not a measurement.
{"formula": "La2Co2Zn2C", "space_group": "C2/m", "property": "altermagnetism and spin splitting", "method": {"name": "r²SCAN", "program": "dft", "known_error": "Its classing of a given order agreed with a second analysis for all 137 antiferromagnets in our tests, so it is as sure as the calculated order and structure."}, "notes": ["The remaining notes are on the crystal's structure and ground state.", "r²SCAN puts the magnetic metals Cr, Fe and Co too low in energy beside many of their compounds, so one that has been made can seem unstable, most of all where that element is among its competing phases.", "r²SCAN can give a metal moments that are too large, or that the real one lacks, and can choose the wrong order."], "structure": {"cell": {"a": 11.238, "b": 4.163, "c": 7.34, "beta": 130.79}, "sites": [["La", "4i", 0.4509, 0, 0.1885], ["Co", "4i", 0.1878, 0, 0.2876], ["Zn", "4i", 0.1719, 0, 0.6085], ["C", "2a", 0, 0, 0]], "relaxed_in": "r²SCAN", "starting_structure": "a calculated one from the Alexandria database"}, "values": {"is_altermagnet": false, "largest_spin_moment_within_a_sphere_μB": 0.88}, "ground_state": {"method": "r²SCAN", "program": "dft", "energy_above_hull_meV_per_atom": 77, "magnetic_order": "antiferromagnetic"}, "notes_on_the_results": {"notes": ["In the calculated order, spins are parallel out to 3.21 Å, and opposed in all of the Co–Co pairs at 3.52 Å and in none at 4.16 Å. The real crystal's pattern can be another.", "It isn't an altermagnet, since a translation takes one spin's atoms to the other's, which makes the two spins' bands the same at every k-point. None of the orders that were searched is one."]}}